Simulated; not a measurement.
{"property": "how strain changes a hop's barrier", "host": "zinc-blende BAs", "formula": "BAs", "defect": "an interstitial Co", "symbol": "Co_i", "method": "Plane-wave PAW DFT, in a supercell of 256 sites with one k-point away from Γ, Gaussian smearing of 0.01 eV and no symmetry, at 0 K and without vibrations, dispersion or spin–orbit coupling. The starts are the lowest form and the highest saddle of the lowest path for long-range travel that a search with elastic bands had found in r²SCAN, without strain and with an older build. r²SCAN relaxed the atoms to 0.005 eV/Å without strain, and to 0.01 at each strain of the series. The saddle, to twice those forces, came from a minimum-mode search that tested its curvature and order once but not its ends, and was mostly followed by relaxations across that mode and our own Newton steps along it. HSE06 and PBEsol each moved the atoms again, without strain. Each method has its own lattice and elastic constants, and its cutoff's middle is 570 eV in r²SCAN, 390 eV in HSE06 and 390 eV in PBEsol. Each relaxed cell was searched for lower electronic states, with an open shell's net spin held. A strained one starts from the unstrained structure and magnetic order, so another form may come lower under strain. Dipoles come from the stress less the perfect supercell's, averaged over the defect's own symmetry. Charged formation energies have Kumagai and Oba's correction, with r²SCAN's static permittivity and its slope in the strain. Their dipoles take the band edge's own slope, in place of the program's estimated offset. A barrier is a plain difference of energies.", "known_error": "This kind missed its check against measurements. The main methods missed five measured migration volumes, all small, by 93% of their mean size on average. Only one was in a host with a gap, germanium, where r²SCAN has the right sign but over twice the size. No saddle's anisotropy was checked. A migration volume can depend on the supercell's size, mostly in oxides and Ge. In r²SCAN a larger supercell changed 13 of 77 migration volumes by over 10% and 0.5 Å³, with a median of 19% among those. Ten of them were among the 32 in oxides, and two among the five in Ge.", "definitions": "Strain and stress are positive in tension. The conventional cell's a lies along x and its b in the plane of x and y, and tensors are listed as xx, yy, zz, yz, xz and xy. The elastic dipole is minus the formation energy's slope in the strain, with the atoms' chemical potentials fixed. The relaxation volume is that energy's slope in the pressure, where 1 Å³ is 6.24 meV/GPa. It's the crystal's change of volume at a fixed number of sites. An atom's listed neighbours are only its nearest, and may leave out bonds that are over about a tenth longer. A charged defect's values depend on where its electrons go, and have the Fermi level tied to the valence band's top unless they name the conduction band. Where a strain splits either edge, dipoles and slopes take its mean. The barrier is the saddle's energy over the lowest form's, which needn't lie beside it, and leaves out the defect's formation. The migration dipole is the saddle's less the mean over the lowest form's orientations, and a positive migration volume means that pressure raises the barrier. Under biaxial strain the crystal is a film on the named plane with a free face, and under uniaxial stress a bar along the named direction with free sides, both by linear elasticity. Slopes are for the printed orientation under each equivalent plane or direction. The series takes at each sign the one that lowers the energy most, as if the defect could turn, and does so for the form and the saddle separately, so it gives the easiest copy of this hop, which needn't be enough for long-range travel. The barrier's slopes hold only while a strain splits the lowest form's orientations by less than kT.", "notes": ["This charge needn't be the stable one at a given Fermi level."], "host_crystal": {"space_group": "F-43m", "a_b_c_Å": {"r²SCAN": [4.784, 4.784, 4.784], "HSE06": [4.771, 4.771, 4.771], "PBEsol": [4.768, 4.768, 4.768]}, "volume_per_atom_Å3": {"r²SCAN": 13.69, "HSE06": 13.58, "PBEsol": 13.55}, "bulk_modulus_GPa": {"r²SCAN": 141, "HSE06": 146, "PBEsol": 140}, "elastic_constants_in_r²SCAN_GPa": {"C11": 289, "C12": 66, "C44": 157}, "band_gap_eV": {"r²SCAN": 1.38, "HSE06": 1.82, "PBEsol": 1.08}, "gap_under_pressure_meV_per_GPa": {"r²SCAN": -7.1, "HSE06": -6.7, "PBEsol": -7.1}}, "lowest_form": {"charge": 1, "net_spin_μB": 2, "structure_in_r²SCAN": {"point_group_within_0.04_Å": "-43m", "in_words": "One Co lies between the sites, with 4 B at 2.13 Å and 6 As at 2.48 Å. The largest moments, in μB, are 1.55 on Co.", "nearest_atoms_Å": ["Co 0.00 0.00 0.00", "B 1.23 1.23 1.23", "B 1.23 -1.23 -1.23", "B -1.23 1.23 -1.23", "B -1.23 -1.23 1.23", "As 0.00 0.00 2.48", "As 0.00 0.00 -2.48", "As 0.00 -2.48 0.00", "As 2.48 0.00 0.00", "As -2.48 0.00 0.00", "As 0.00 2.48 0.00"]}, "Bader_charges_and_volumes_in_r²SCAN": "Co +0.46 e and 9.6 Å³; the perfect host's As -0.22 e and 18.7 Å³; the perfect host's B +0.22 e and 8.7 Å³", "elastic_dipole_eV": {"r²SCAN": [9.3, 9.3, 9.3, 0.0, 0.0, 0.0], "HSE06": [10.0, 10.0, 10.0, 0.0, 0.0, 0.0], "PBEsol": [8.0, 8.0, 8.0, 0.0, 0.0, 0.0]}, "relaxation_volume_Å3": {"r²SCAN": 10.6, "HSE06": 11.0, "PBEsol": 9.2}, "relaxation_volume_with_the_Fermi_level_at_the_conduction_band_Å3": {"r²SCAN": 9.4, "HSE06": 10.0, "PBEsol": 8.0}}, "saddle": {"charge": 1, "net_spin_μB": 2, "structure_in_r²SCAN": {"point_group_within_0.04_Å": "1", "in_words": "One Co lies between the sites, with 1 B at 2.00 Å, 3 As at 2.12 to 2.27 Å, 2 B at 2.22 to 2.33 Å and 1 As at 2.61 Å. The host's other largest moves are As by 0.35 Å. The largest moments, in μB, are 1.40 on Co.", "nearest_atoms_Å": ["Co 0.00 0.00 0.00", "B -1.97 0.15 -0.32", "As -0.74 1.65 1.12", "As -0.74 -1.16 -1.71", "B 0.47 0.24 2.15", "As 1.78 -1.06 0.93", "B 0.47 -2.25 -0.33", "As 1.67 1.35 -1.49"]}, "Bader_charges_and_volumes_in_r²SCAN": "Co +0.34 e and 10.3 Å³", "elastic_dipole_eV": {"r²SCAN": [13.0, 12.0, 13.1, 4.7, 0.4, -1.0], "HSE06": [13.5, 12.9, 14.0, 5.3, 0.7, -1.2], "PBEsol": [11.7, 9.3, 11.7, 2.6, 0.0, -1.4]}, "relaxation_volume_Å3": {"r²SCAN": 14.5, "HSE06": 14.9, "PBEsol": 12.5}, "relaxation_volume_with_the_Fermi_level_at_the_conduction_band_Å3": {"r²SCAN": 13.4, "HSE06": 13.8, "PBEsol": 11.3}}, "hop": {"largest_moves_between_its_ends": "Co by (1.2, 1.2, -1.2) Å", "barrier_eV": {"r²SCAN": 1.92, "HSE06": 2.02, "PBEsol": 1.77}, "migration_dipole_eV": {"r²SCAN": [3.7, 2.7, 3.8, 4.7, 0.4, -1.0], "HSE06": [3.5, 2.9, 4.0, 5.3, 0.7, -1.2], "PBEsol": [3.7, 1.3, 3.7, 2.6, 0.0, -1.4]}, "migration_volume_Å3": {"r²SCAN": 3.9, "HSE06": 3.8, "PBEsol": 3.3}, "slopes_of_the_barrier": {"meV_per_%_of_biaxial_strain": {"(0 0 1)": {"r²SCAN": -47, "HSE06": -45, "PBEsol": -31}, "(0 1 0)": {"r²SCAN": -63, "HSE06": -61, "PBEsol": -68}, "(1 0 0)": {"r²SCAN": -48, "HSE06": -53, "PBEsol": -31}}, "meV_per_%_of_strain_under_uniaxial_stress": {"[1 1 0]": {"r²SCAN": -13, "HSE06": -10, "PBEsol": 0}, "[1 -1 0]": {"r²SCAN": -34, "HSE06": -34, "PBEsol": -30}, "[1 0 -1]": {"r²SCAN": -27, "HSE06": -23, "PBEsol": -34}, "[0 1 1]": {"r²SCAN": -71, "HSE06": -80, "PBEsol": -42}, "[0 1 -1]": {"r²SCAN": 24, "HSE06": 28, "PBEsol": 12}, "[1 0 1]": {"r²SCAN": -35, "HSE06": -37, "PBEsol": -33}}}, "classical_rates_with_an_assumed_prefactor_of_1e13_per_s": {"at_400_°C": {"log10_of_hops_per_s": {"r²SCAN": -1.3, "HSE06": -2.1, "PBEsol": -0.3}, "factor_at_1_GPa_of_pressure": {"r²SCAN": 0.66, "HSE06": 0.66, "PBEsol": 0.7}, "range_of_the_methods_in_decades": 1.9}}}, "agreement_of_the_methods": "Each of the defect's volumes and slopes has 3 methods. Of the 14 that aren't close to zero, they agree on every sign, and their range is a median 19% of the largest size.", "series_in_r²SCAN": {"hydrostatic_pressure": {"volume_change_%": [-1.5, 0.0, 1.5], "pressure_GPa": [2.18, 0.0, -2.04], "lowest_form": {"mean_distance_from_Co_to_its_4_nearest_B_Å": [2.118, 2.127, 2.135]}, "saddle": {"mean_distance_from_Co_to_its_2_nearest_B_Å": [2.098, 2.11, 2.123]}, "barrier_eV": [1.967, 1.915, 1.864]}, "biaxial_strain_on_(0 0 1)_unless_another_is_named": {"strain_%": [-2.0, -1.0, 0.0, 1.0, 2.0], "stress_GPa": [-7.02, -3.38, 0.0, 3.12, 6.01], "volume_change_per_unit_strain": 1.54, "lowest_form": {"mean_distance_from_Co_to_its_4_nearest_B_Å": [2.108, 2.117, 2.127, 2.136, 2.145]}, "saddle": {"plane": ["(0 0 1)", "(0 0 1)", null, "(0 1 0)", "(0 1 0)"], "mean_distance_from_Co_to_its_2_nearest_B_Å": [2.096, 2.104, 2.11, 2.134, 2.161]}, "barrier_eV": [1.992, 1.958, 1.915, 1.85, 1.781]}, "uniaxial_stress_along_[1 1 0]_unless_another_is_named": {"strain_%": [-1.0, 0.0, 1.0], "stress_GPa": [-3.29, 0.0, 3.1], "volume_change_per_unit_strain": 0.76, "lowest_form": {"mean_distance_from_Co_to_its_4_nearest_B_Å": [2.122, 2.127, 2.131]}, "saddle": {"direction": ["[0 1 -1]", null, "[0 1 1]"], "mean_distance_from_Co_to_its_2_nearest_B_Å": [2.107, 2.11, 2.116]}, "barrier_eV": [1.89, 1.915, 1.843]}}, "run_times": ["r²SCAN relaxation and search for lower states of the perfect supercell, in the DFT code (256 atoms): 246 s on 32 vCPUs (AMD EPYC).", "r²SCAN relaxation and search for lower states, in the DFT code (257 atoms): 844 s on 32 vCPUs (Intel Xeon).", "r²SCAN relaxations and searches for lower states under strain of the perfect supercell, in the DFT code, 6 runs (256 atoms): 311 to 777 s each on 32 vCPUs (AMD EPYC).", "r²SCAN relaxations and searches for lower states under strain, in the DFT code (257 atoms): 3,059 s on 32 vCPUs (AMD EPYC 9755).", "r²SCAN saddle search and search for lower states, in the DFT code (257 atoms): 6,693 s on 32 vCPUs (Intel Xeon).", "r²SCAN saddle searches and searches for lower states under strain, in the DFT code (257 atoms): 7,491 s on 32 vCPUs (AMD EPYC 9755).", "HSE06 relaxation and search for lower states of the perfect supercell, in the DFT code (256 atoms): 41 s on one H200.", "HSE06 relaxation and search for lower states, in the DFT code (257 atoms): 49 s on one H100.", "HSE06 saddle search and search for lower states, in the DFT code (257 atoms): 181 s on one H100.", "PBEsol relaxation and search for lower states of the perfect supercell, in the DFT code (256 atoms): 328 s on 16 vCPUs (AMD EPYC 9755).", "PBEsol relaxation and search for lower states, in the DFT code (257 atoms): 394 s on 16 vCPUs (AMD EPYC 9755).", "PBEsol saddle search and search for lower states, in the DFT code (257 atoms): 4,434 s on 16 vCPUs (AMD EPYC 9755)."]}